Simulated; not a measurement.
{"formula": "NaOsO3", "space_group": "Pnma", "property": "relaxed structure and ground state", "method": {"name": "r²SCAN", "program": "VASP 6.6.1", "in_general": "The crystal is relaxed with density functional theory in VASP, a plane-wave PAW code, using r²SCAN, a meta-GGA functional, with spin. DFT starts from a learned potential's guess (PET-MAD or PET-OMat) where that lies near the starting structure, and from the starting structure too where the guess goes far. A few collinear magnetic orders are tried wherever a moment survives, and the relaxation keeps the starting symmetry unless such an order lowers it. All this is at 0 K, for perfectly ordered crystals, without zero-point energy, spin–orbit coupling, a Hubbard U or long-range dispersion forces. VASP gives the energies, forces and stresses, and our own optimiser moves the atoms and the cell, with the stress corrected for the finite cutoff."}, "structure": {"cell": {"a": 5.378, "b": 7.558, "c": 5.309}, "sites": [["Na", "4c", 0.0412, 0.25, 0.4899], ["Os", "4a", 0, 0, 0], ["O", "4c", 0.486, 0.25, 0.5835], ["O", "8d", 0.2078, 0.5424, 0.7062]], "relaxed_in": "r²SCAN", "starting_structure": "a calculated one from the Materials Project", "before_relaxation": {"space_group": "Pnma", "cell": {"a": 5.4, "b": 7.564, "c": 5.301}, "sites": [["Na", "4c", 0.0426, 0.25, 0.4888], ["Os", "4a", 0, 0, 0], ["O", "4c", 0.4769, 0.25, 0.5874], ["O", "8d", 0.2069, 0.5451, 0.7044]]}}, "values": {"volume_Å3_per_atom": 10.79, "density_g_per_cm3": 8.04, "formation_energy_eV_per_atom": -1.456, "cohesive_energy_eV_per_atom": 4.96, "band_gap_eV": 0.63, "least_direct_gap_eV": 0.69, "magnetic_order": "antiferromagnetic", "net_spin_moment_μB_per_formula_unit": 0.0, "largest_atomic_spin_moment_μB": 1.06}, "notes_on_the_results": {"notes": ["Relaxed NaOsO₃: space group Pnma, 20 atoms in the primitive cell, 10.79 Å³ per atom, 8.04 g/cm³", "Neighbours: Na has 8 O at 2.28 to 2.65 Å [2 more O at 3.03 to 3.06 Å]. Os has 6 O (4 at 1.94 and 2 at 1.95 Å) [OsO₆ octahedron]. O1 has 2 Os at 1.94 Å (153° apart) and 2 Na at 2.28 and 2.44 Å. O2 has 2 Os at 1.94 and 1.95 Å (153° apart) and 3 Na (1 at 2.31, 1 at 2.56 and 1 at 2.65 Å). The shortest Na–Os distance is 3.11 Å, Na–Na 3.70 Å and Os–Os 3.78 Å.", "Formation energy: −1.456 eV per atom, from bcc Na (space group Im-3m), hcp Os (space group P6_3/mmc) and O₂ molecules.", "Magnetism: antiferromagnetic, with no net moment. Spins are opposed in all of the Os–Os pairs at 3.78 Å and in none at 5.31 Å. The spins form alternating (110) layers, 2.2 Å apart. The pairs that O bridges at over 140° are Os–O–Os at 3.78 Å (153°), all opposed. The moments within atomic spheres, whose radii are about 0.4 of each atom's shortest bond and so grow with it, are Os ±1.06 μB.", "This is the lowest state found from 18 collinear starts. On the structure relaxed from parallel spins, rougher runs with fewer k-points give the states these energies in meV per Os, by the share of Os–Os pairs that are opposed: this order (all at 3.77 Å, none at 5.30 Å and none at 5.38 Å), −210; 5/6 at 3.77 Å, none at 5.30 Å and none at 5.38 Å, −159; 2/3 at 3.77 Å, none at 5.30 Å and all at 5.38 Å, −108; 2/3 at 3.77 Å, all at 5.30 Å and none at 5.38 Å, −107; parallel (0.6 μB on Os), 0. With each relaxed and with the full k-points, this state lies 214 meV per Os below parallel spins. The list leaves out further states, from −98 up. In the list, the state at 0 is a metal.", "Band gap (r²SCAN): 0.63 eV, indirect, from a point near k = (0.02, 0.13, 0.21) to a point near k = (0.25, 0.02, 0.25). At their nearest, the two edges' k-points lie 0.29 Å⁻¹ apart. The least direct gap is 0.69 eV, at a point near k = (0.24, 0.04, 0.24). Here k is in the reciprocal axes of the conventional cell."]}, "run_times": {"this_calculation": ["VASP, r²SCAN single point, 5 runs (20 atoms, light settings): from 4.5 min (72 k-points) to 11 min (64 k-points, spin-polarised) on 4 vCPUs (AMD EPYC), summing to 41 min.", "VASP, r²SCAN single point, 18 runs (spin-polarised): from 3.3 min to 67 min (both of those: 20 atoms, 72 k-points, light settings) on 16 vCPUs, summing to 4.6 h.", "The learned potential PET-OMat, finite-difference Hessian to precondition DFT's relaxation, 7 runs: from 11 s (20 atoms) to 19 s (40 atoms) on 4 vCPUs (AMD EPYC), summing to 1.8 min.", "VASP, r²SCAN relaxation, 4 runs (spin-polarised): from 15 min (20 atoms, 54 k-points, 4 steps) to 64 min (40 atoms, 32 k-points, 5 steps) on 16 vCPUs (AMD EPYC), summing to 2.9 h.", "VASP, r²SCAN relaxation, 3 runs (spin-polarised): from 18 min (20 atoms, 216 k-points, 3 steps) to 70 min (40 atoms, 32 k-points, 7 steps) on 32 vCPUs, summing to 2.2 h.", "VASP, r²SCAN single point with band energies (20 atoms, 96 k-points, bands at 422 k-points, spin-polarised): 74 min on 16 vCPUs (AMD EPYC).", "Together these used 213 vCPU-hours."]}}